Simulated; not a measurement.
{"formula": "La5SbS4", "space_group": "Immm", "property": "optical response and colour of a metal", "method": {"name": "r²SCAN+rVV10", "program": "dft", "known_error": "In our tests on 21 metals, its reflectance near 633 nm missed the measured one by 4 percentage points in the median, but by 19 to 28 in copper, TiN and AuAl₂, and in an earlier test by 38 in VN."}, "notes": ["The spectrum is that of independent particles, without local fields or spin–orbit coupling. The free electrons' damping isn't calculated, but taken as 0.1 eV. The transitions between bands are smeared by 0.1 eV, and their lifetimes, which would smooth peaks and dips, are left out.", "A reflectance is a flat surface's at normal incidence, and the colour is that of its mirror reflection in daylight. They and ε are means over polarisations. The film is free-standing and has that mean ε, and the sunlight is AM1.5G. The sphere is far smaller than the wavelength, and a value for a range is a mean over photon energy. The dip is the lowest clear local minimum from 390 to 750 nm, and its place is only rough.", "r²SCAN+rVV10 misplaces the f levels of La, so the transitions from or to them are unreliable.", "The lowest plasmon is taken as the first energy at which ε₁ rises through zero with an ε₂ under 2, or under 5 if that zero is sharp. The strongest peak of energy loss can lie far higher. Over 8 eV ε₁ often grazes zero, so the plasmon can be many eV wide, and another zero could have counted. Its energy hasn't been tested against measurement."], "structure": {"cell": {"a": 4.242, "b": 6.04, "c": 21.205}, "sites": [["La", "2a", 0, 0, 0], ["La", "4i", 0, 0, 0.1997], ["La", "4i", 0, 0, 0.3901], ["Sb", "2d", 0.5, 0, 0.5], ["S", "4j", 0.5, 0, 0.1013], ["S", "4j", 0.5, 0, 0.2954]], "relaxed_in": "r²SCAN+rVV10", "starting_structure": "a calculated one from the Alexandria database"}, "values": {"unscreened_plasma_energy_of_free_electrons_eV": 4.39, "least_unscreened_plasma_energy_over_polarisations_eV": 3.54, "polarisation_of_plasmon_and_onset": "along b", "lowest_plasmon_eV": 11.45, "interband_onset_eV": null, "reflectance_percent": {"450 nm": 23, "550 nm": 18, "633 nm": 20, "650 nm": 22}, "permittivity_at_633_nm": {"ε1": 0.88, "ε2": 3.0}, "dip_in_reflectance": {"wavelength_nm": 560, "reflectance_percent": 18}, "interband_ε2": {"0.5 eV": 35, "0.75 eV": 10, "1 eV": 4.7, "1.25 eV": 2.8, "1.5 eV": 2.1, "2 eV": 2.8, "3 eV": 4.2, "5 eV": 4.6}, "colour_CIELAB": {"L*": 51, "a*": 1, "b*": -6, "C*": 6}, "sunlight_absorbed_by_an_opaque_piece_percent": 50, "daylight_through_a_10_nm_film_percent": 68, "width_of_hyperbolic_range_eV": 0.0, "absorption_of_a_small_sphere_in_water_um2_per_um3": {"400 to 700 nm": 21, "700 to 1350 nm": 24}, "mean_interband_ε2_from_800_to_2500_nm": 8.1}, "ground_state": {"method": "r²SCAN+rVV10", "program": "dft", "energy_above_hull_meV_per_atom": 49, "magnetic_order": "none"}, "notes_on_the_results": {"notes": ["The free electrons' plasma energy is 4.39 eV (4.6 along a, 4.9 along b and 3.5 along c). The plasmon is given for light polarised along b, where the crystal conducts best. That polarisation's ε₁ first rises through zero at 1.76 eV, but with an ε₂ of 2.6 that is too damped to count as a plasmon. With such a loss a zero counts only if its width is under a fifth of its energy, and this one's width is 0.47 eV. The lowest zero that is sharp, or has little loss, is the plasmon at 11.45 eV.", "Up to 8 eV, the mean ε₂ of the transitions between bands has local peaks of 4.8 at 2.6 eV and 8.2 at 5.9 eV. For light polarised along b, the ε₂ of the transitions between bands is already over 1 at 0.3 eV, the lowest energy that is looked at, so no onset is given. A clear window, in which it stays under 1 just above the plasmon, is looked for only where the plasmon lies under 5 eV.", "At 633 nm, depending on the polarisation, it reflects 25% along a, 15% along b and 20% along c, a contrast of 10 points.", "Between 0.5 and 5 eV, a small sphere of it in water absorbs with its most prominent peak at 1.53 eV, where its cross-section for each volume is 58 μm² per μm³ and ε is −3.5 + 2.4i for the polarisation that absorbs most. The sphere's plasmon needs ε₁ near −3.5 and a small ε₂.", "From 6.89 eV to 7.21 eV, ε₁ is negative for one polarisation and positive for another, and that is the widest of several such stretches. But to count as hyperbolic it has to be larger in size than ε₂ in both, and no such range is 0.05 eV wide. Within that stretch it comes nearest at 7.03 eV, where ε is 0.43 + 6.6i along a, 0.35 + 6.0i along b and −0.38 + 6.2i along c."]}, "run_times": {"this_property": ["r²SCAN+rVV10 single point with independent-particle optics (10 atoms, 200 k-points, 184 bands, k·p interpolation between the k-points): 3.4 min on 4 vCPUs (Intel Xeon)."]}}